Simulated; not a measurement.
{"material": "amorphous Si₀.₈Ta₀.₂O₂.₁ on GaSb", "family": "amorphous insulators on silicon, germanium and other cubic channels", "design": {"channel": "GaSb", "host": "Si", "guest": "Ta", "share": 0.2, "nitrogen": 0}, "what": "one periodic stack of amorphous Si₀.₈Ta₀.₂O₂.₁ and GaSb(001), with two interfaces", "formula": "Ga48Ta10O117Sb40Si40", "method": "A stack is periodic, with two abrupt interfaces on GaSb(001), and has no native oxide, interlayer, hydrogen or fixed charge. Both of the channel's faces end in Ga. The insulator has just enough extra anions to take the electrons of the faces' cut bonds. The insulator was melted and quenched between the faces by the learned potential PET-MAD, with every mass set to 25 u, under restraints that keep the channel whole, its back bonds free of anions, the anions apart and the film unpolarised. Then r²SCAN relaxed it for up to about eight steps at one k-point, with the channel's inner planes held, and lined up the two sides by the potentials at their atoms. The insulator's edges are medians over 6 cells of the glass alone, which PET-MAD quenched and r²SCAN relaxed. They are from PBE0 with 1/ε∞ of exact exchange, in one snapshot of PET-MAD's zero-point and 300 K vibrations. The channel's edges are HSE06's at r²SCAN's lattice, with the valence edge raised as spin–orbit coupling raises r²SCAN's. The code is our DFT code, but for the channel's lattice and spin–orbit shift and the glass's ε∞, which are VASP's.", "check_against_measurements": {"summary": "This method failed its check, against internal photoemission from one group on 12 channels and photoemission from seven groups on silicon. Between channels, a change in the insulator's conduction edge over the channel's valence edge was 0.68 eV off (root mean square), where 0.5 was allowed and predicting no change gives 0.70. A change of insulator was 0.69 eV off for electrons, against 0.64, and 0.87 for holes, against 0.92. Without silica, both were about twice as far off as predicting no change. Against internal photoemission, the conduction edges of insulators other than silica lay 0.5 eV too low on silicon, on average, and 0.5 eV too high on germanium. Barriers for holes were 0.7 eV too high on average, and Al₂O₃'s and HfO₂'s on silicon 0.9 to 2.3 eV too high. Nine of the alloy channels weren't compared, SiGe among them. The channel's gap, which the barrier for electrons subtracts, is unchecked, as are the density, the permittivity and the bonds.", "properties": {}}, "caveats": ["The potential feels no long-range field, and it sets where the ions near the interface end up, and so the interface's dipole. Melting eight pairs again in r²SCAN moved their mean barriers by up to 0.7 eV, and the standard errors leave that out.", "A stack has a gap if r²SCAN gives it over 0.3 eV at its one k-point. The others are averaged in, and the mean is unsound if they are the majority.", "By our own rule, a cell is partly crystallised if its cations' strongest Bragg peak is over half a perfect crystal's. Glassy ones have 0.15 to 0.4 of it, and some lie between.", "The hybrid's gaps of these glasses can miss those of real films by about 2 eV either way. Silica's is 9.9 eV against a measured 8.9 (Afanas'ev and Stesmans, 2000)."], "this_stack": {"electron_barrier_ev": 3.325, "hole_barrier_ev": 4.407, "r2scan_gap_at_one_k_point_ev": 0.049}, "mean_of_all_stacks": {"electron_barrier_ev": 2.719, "hole_barrier_ev": 5.01, "percent_with_a_gap": 90.0}, "partly_crystallised": false, "strongest_bragg_peak_of_the_cations": 0.215, "mean_atom_of_the_channel_faces": {"bonds_to_insulator_anions": 1.875, "bonds_to_insulator_cations": 0.125, "bonds_along_the_face": 0.125, "share_with_under_four_bonds": 0.062}, "largest_force_left_ev_angstrom": 0.094, "quench_ps": 13.8, "structure_from_learned_potential": {"lattice_angstrom": [[12.272, 0.0, 0.0], [0.0, 12.272, 0.0], [0.0, 0.0, 33.794]], "sites_fractional": [["Ga", 0.974, 0.9793, 0.4643], ["Ga", 0.2932, 0.2833, 0.4519], ["Ga", 0.9779, 0.4835, 0.4444], ["Ga", 0.2603, 0.7729, 0.4573], ["Ga", 0.4776, 0.9773, 0.4535], ["Ga", 0.7724, 0.2829, 0.4448], ["Ga", 0.5013, 0.5099, 0.4478], ["Ga", 0.777, 0.7805, 0.4483], ["Sb", 0.133, 0.374, 0.4094], ["Sb", 0.3822, 0.1277, 0.4083], ["Sb", 0.1191, 0.8832, 0.4136], ["Sb", 0.3709, 0.6385, 0.4086], ["Sb", 0.6265, 0.386, 0.4032], ["Sb", 0.8797, 0.1215, 0.4113], ["Sb", 0.6234, 0.8784, 0.4071], ["Sb", 0.8777, 0.634, 0.4042], ["Ga", 0.003, 0.2458, 0.3645], ["Ga", 0.248, 0.0026, 0.365], ["Ga", 0.008, 0.758, 0.3628], ["Ga", 0.2518, 0.5052, 0.3637], ["Ga", 0.5044, 0.2524, 0.362], ["Ga", 0.752, 0.0052, 0.3636], ["Ga", 0.5014, 0.7504, 0.3623], ["Ga", 0.7528, 0.5064, 0.3606], ["Sb", 0.125, 0.125, 0.3177], ["Sb", 0.375, 0.375, 0.3177], ["Sb", 0.125, 0.625, 0.3177], ["Sb", 0.375, 0.875, 0.3177], ["Sb", 0.625, 0.125, 0.3177], ["Sb", 0.875, 0.375, 0.3177], ["Sb", 0.625, 0.625, 0.3177], ["Sb", 0.875, 0.875, 0.3177], ["Ga", 0.0, 0.0, 0.2724], ["Ga", 0.25, 0.25, 0.2724], ["Ga", 0.0, 0.5, 0.2724], ["Ga", 0.25, 0.75, 0.2724], ["Ga", 0.5, 0.0, 0.2724], ["Ga", 0.75, 0.25, 0.2724], ["Ga", 0.5, 0.5, 0.2724], ["Ga", 0.75, 0.75, 0.2724], ["Sb", 0.125, 0.375, 0.227], ["Sb", 0.375, 0.125, 0.227], ["Sb", 0.125, 0.875, 0.227], ["Sb", 0.375, 0.625, 0.227], ["Sb", 0.625, 0.375, 0.227], ["Sb", 0.875, 0.125, 0.227], ["Sb", 0.625, 0.875, 0.227], ["Sb", 0.875, 0.625, 0.227], ["Ga", 0.0, 0.25, 0.1816], ["Ga", 0.25, 0.0, 0.1816], ["Ga", 0.0, 0.75, 0.1816], ["Ga", 0.25, 0.5, 0.1816], ["Ga", 0.5, 0.25, 0.1816], ["Ga", 0.75, 0.0, 0.1816], ["Ga", 0.5, 0.75, 0.1816], ["Ga", 0.75, 0.5, 0.1816], ["Sb", 0.125, 0.125, 0.1362], ["Sb", 0.375, 0.375, 0.1362], ["Sb", 0.125, 0.625, 0.1362], ["Sb", 0.375, 0.875, 0.1362], ["Sb", 0.625, 0.125, 0.1362], ["Sb", 0.875, 0.375, 0.1362], ["Sb", 0.625, 0.625, 0.1362], ["Sb", 0.875, 0.875, 0.1362], ["Ga", 0.0051, 0.9936, 0.0885], ["Ga", 0.2565, 0.2396, 0.0909], ["Ga", 0.9961, 0.5013, 0.0892], ["Ga", 0.2456, 0.7512, 0.0908], ["Ga", 0.5007, 0.0027, 0.0908], ["Ga", 0.7454, 0.2522, 0.0881], ["Ga", 0.5001, 0.5021, 0.0902], ["Ga", 0.7556, 0.7459, 0.0895], ["Sb", 0.1304, 0.3725, 0.0476], ["Sb", 0.3894, 0.1337, 0.0453], ["Sb", 0.1276, 0.8679, 0.041], ["Sb", 0.3795, 0.6349, 0.0478], ["Sb", 0.6157, 0.3812, 0.041], ["Sb", 0.876, 0.1232, 0.044], ["Sb", 0.621, 0.8677, 0.0484], ["Sb", 0.8821, 0.6292, 0.0417], ["Ga", 0.0218, 0.2352, 0.002], ["Ga", 0.3026, 0.9661, 0.0071], ["Ga", 0.044, 0.7062, 0.9906], ["Ga", 0.2435, 0.5193, 0.0056], ["Ga", 0.4698, 0.3519, 0.9816], ["Ga", 0.7229, 0.0107, 0.0056], ["Ga", 0.44, 0.8174, 0.0048], ["Ga", 0.7279, 0.5295, 0.9975], ["O", 0.442, 0.0975, 0.6216], ["O", 0.1826, 0.2463, 0.8158], ["O", 0.4369, 0.3091, 0.6054], ["Si", 0.4334, 0.9952, 0.5928], ["O", 0.348, 0.9058, 0.476], ["Si", 0.8199, 0.8387, 0.5291], ["O", 0.7701, 0.9106, 0.884], ["O", 0.2118, 0.6991, 0.5005], ["O", 0.671, 0.7549, 0.9274], ["Si", 0.6696, 0.6719, 0.7426], ["Si", 0.3763, 0.7753, 0.587], ["O", 0.7292, 0.6385, 0.7831], ["O", 0.3469, 0.5735, 0.7779], ["Si", 0.182, 0.7546, 0.543], ["O", 0.8582, 0.1188, 0.555], ["Si", 0.096, 0.5121, 0.8801], ["O", 0.5591, 0.1144, 0.8849], ["O", 0.525, 0.6029, 0.9113], ["O", 0.018, 0.0462, 0.5095], ["O", 0.4056, 0.4032, 0.4689], ["O", 0.9136, 0.5703, 0.6918], ["O", 0.8369, 0.1136, 0.8951], ["O", 0.3789, 0.3629, 0.679], ["O", 0.8, 0.4854, 0.8779], ["O", 0.5472, 0.0867, 0.747], ["O", 0.7174, 0.4034, 0.8075], ["O", 0.0298, 0.0622, 0.5926], ["O", 0.5442, 0.9901, 0.4997], ["O", 0.6504, 0.6305, 0.6327], ["Si", 0.567, 0.6213, 0.5971], ["Si", 0.0284, 0.8454, 0.9109], ["O", 0.3257, 0.7965, 0.7455], ["O", 0.0037, 0.8153, 0.8644], ["O", 0.936, 0.7633, 0.7361], ["O", 0.7231, 0.9268, 0.5346], ["Si", 0.8328, 0.839, 0.7458], ["Si", 0.0635, 0.7482, 0.746], ["O", 0.5728, 0.5982, 0.4818], ["O", 0.0918, 0.4316, 0.8418], ["O", 0.0855, 0.7398, 0.7934], ["Ta", 0.0587, 0.5644, 0.6729], ["O", 0.631, 0.1262, 0.5485], ["O", 0.9109, 0.0624, 0.6623], ["Si", 0.0269, 0.7128, 0.8355], ["O", 0.7269, 0.0994, 0.6983], ["O", 0.0572, 0.2023, 0.9527], ["Si", 0.6143, 0.9976, 0.5396], ["O", 0.9552, 0.9528, 0.9207], ["O", 0.3596, 0.1529, 0.7806], ["O", 0.6049, 0.1016, 0.9981], ["O", 0.0451, 0.0897, 0.791], ["O", 0.3182, 0.2507, 0.5038], ["O", 0.8427, 0.7362, 0.559], ["O", 0.0516, 0.6604, 0.6307], ["O", 0.4456, 0.2214, 0.9561], ["Ta", 0.4836, 0.9835, 0.8776], ["O", 0.6904, 0.5792, 0.7096], ["O", 0.9773, 0.2864, 0.8], ["Ta", 0.7026, 0.2511, 0.7995], ["Si", 0.2155, 0.0825, 0.6904], ["O", 0.8749, 0.865, 0.4819], ["Si", 0.4159, 0.4348, 0.5917], ["Si", 0.0132, 0.0139, 0.6373], ["O", 0.82, 0.5048, 0.9565], ["O", 0.8471, 0.7113, 0.6366], ["O", 0.9171, 0.91, 0.5565], ["Si", 0.795, 0.7134, 0.8145], ["O", 0.2856, 0.9813, 0.7076], ["O", 0.0099, 0.4337, 0.6437], ["O", 0.7296, 0.7407, 0.4984], ["O", 0.5627, 0.2029, 0.8094], ["Si", 0.7096, 0.4162, 0.8557], ["O", 0.2658, 0.0159, 0.9585], ["Si", 0.2304, 0.9866, 0.9145], ["Si", 0.6237, 0.1597, 0.7178], ["O", 0.561, 0.4187, 0.9464], ["O", 0.8193, 0.1503, 0.7996], ["O", 0.7536, 0.5308, 0.5155], ["O", 0.1405, 0.5988, 0.9823], ["O", 0.3718, 0.8892, 0.6122], ["O", 0.5319, 0.4953, 0.5913], ["Si", 0.4078, 0.344, 0.5136], ["O", 0.4781, 0.0102, 0.8197], ["O", 0.4094, 0.813, 0.5417], ["Ta", 0.3921, 0.6567, 0.7405], ["O", 0.9384, 0.3085, 0.5312], ["O", 0.7936, 0.4577, 0.6392], ["O", 0.3247, 0.423, 0.969], ["Si", 0.6837, 0.8114, 0.8849], ["O", 0.2029, 0.4966, 0.9071], ["Ta", 0.4221, 0.2291, 0.6527], ["Si", 0.1238, 0.2075, 0.9117], ["O", 0.163, 0.0896, 0.8968], ["O", 0.6787, 0.2568, 0.7449], ["O", 0.1204, 0.0392, 0.6625], ["Ta", 0.7769, 0.5941, 0.6636], ["Si", 0.7824, 0.2284, 0.9056], ["O", 0.3771, 0.5795, 0.692], ["Si", 0.5713, 0.683, 0.9463], ["Si", 0.8704, 0.4533, 0.9179], ["Si", 0.855, 0.0724, 0.7057], ["O", 0.1005, 0.6312, 0.8611], ["O", 0.331, 0.9699, 0.8834], ["O", 0.8639, 0.392, 0.4637], ["O", 0.6849, 0.2185, 0.9363], ["Si", 0.6652, 0.6288, 0.5134], ["O", 0.8566, 0.9591, 0.7297], ["O", 0.8867, 0.2853, 0.6064], ["O", 0.3318, 0.493, 0.6213], ["O", 0.3685, 0.4293, 0.5469], ["O", 0.2588, 0.7178, 0.5804], ["O", 0.9996, 0.7511, 0.942], ["O", 0.7392, 0.3049, 0.5497], ["O", 0.2863, 0.169, 0.6663], ["Si", 0.4817, 0.1089, 0.7891], ["O", 0.1914, 0.4822, 0.679], ["O", 0.9961, 0.5308, 0.4969], ["O", 0.5413, 0.6882, 0.7486], ["O", 0.9965, 0.8839, 0.6303], ["O", 0.7268, 0.783, 0.7247], ["O", 0.4692, 0.7582, 0.9575], ["O", 0.0453, 0.2499, 0.8759], ["O", 0.6878, 0.2163, 0.4811], ["O", 0.6169, 0.662, 0.5556], ["Si", 0.3354, 0.9146, 0.5253], ["O", 0.1066, 0.6483, 0.7191], ["Si", 0.287, 0.4047, 0.9216], ["O", 0.9109, 0.6578, 0.8237], ["Si", 0.9614, 0.035, 0.5525], ["O", 0.8664, 0.3204, 0.9208], ["Si", 0.2453, 0.8988, 0.7428], ["O", 0.6197, 0.6233, 0.9848], ["O", 0.5497, 0.2097, 0.6829], ["Si", 0.3188, 0.478, 0.6692], ["O", 0.3972, 0.4218, 0.8965], ["O", 0.2363, 0.9702, 0.7835], ["O", 0.9098, 0.4848, 0.5764], ["O", 0.1248, 0.8579, 0.7309], ["O", 0.5657, 0.8562, 0.8704], ["O", 0.1558, 0.8785, 0.9132], ["O", 0.0596, 0.7383, 0.5577], ["O", 0.5538, 0.9545, 0.5793], ["O", 0.2294, 0.2877, 0.9158], ["O", 0.7586, 0.9947, 0.9539], ["Ta", 0.5582, 0.1262, 0.9458], ["Si", 0.8312, 0.9916, 0.9147], ["O", 0.7227, 0.7214, 0.8535], ["O", 0.2081, 0.8854, 0.5344], ["O", 0.1724, 0.1503, 0.7294], ["O", 0.3671, 0.0222, 0.5508], ["Si", 0.0735, 0.3044, 0.8335], ["Si", 0.6441, 0.2388, 0.525], ["Ta", 0.8873, 0.4552, 0.5219], ["Si", 0.9435, 0.1679, 0.7809], ["Ta", 0.9552, 0.7619, 0.5999], ["Si", 0.8565, 0.2475, 0.5619], ["O", 0.5878, 0.4422, 0.8674], ["O", 0.4978, 0.9852, 0.9359], ["O", 0.461, 0.694, 0.6067], ["O", 0.7345, 0.2816, 0.8628], ["Si", 0.9042, 0.413, 0.6177], ["O", 0.9177, 0.1625, 0.7331], ["O", 0.5309, 0.3067, 0.5237], ["O", 0.9929, 0.4917, 0.9089], ["Si", 0.5164, 0.4727, 0.9064], ["Ta", 0.2033, 0.1223, 0.7825], ["O", 0.812, 0.8332, 0.7933]]}, "structure_after_r2scan": {"lattice_angstrom": [[12.272, 0.0, 0.0], [0.0, 12.272, 0.0], [0.0, 0.0, 33.794]], "sites_fractional": [["Ga", 0.9671, 0.9705, 0.4665], ["Ga", 0.2863, 0.2765, 0.4516], ["Ga", 0.9793, 0.4802, 0.4453], ["Ga", 0.2512, 0.7587, 0.4563], ["Ga", 0.4711, 0.9626, 0.4538], ["Ga", 0.7703, 0.2772, 0.4472], ["Ga", 0.4964, 0.4996, 0.4487], ["Ga", 0.77, 0.7713, 0.4496], ["Sb", 0.1314, 0.3714, 0.409], ["Sb", 0.381, 0.1217, 0.4101], ["Sb", 0.1137, 0.8783, 0.4147], ["Sb", 0.3709, 0.6326, 0.409], ["Sb", 0.6257, 0.3802, 0.4045], ["Sb", 0.8775, 0.1173, 0.4133], ["Sb", 0.6218, 0.874, 0.4072], ["Sb", 0.8762, 0.6298, 0.4054], ["Ga", 0.0001, 0.2424, 0.3649], ["Ga", 0.2452, 0.9999, 0.3657], ["Ga", 0.0047, 0.7553, 0.3629], ["Ga", 0.2507, 0.5032, 0.3633], ["Ga", 0.5016, 0.2487, 0.3627], ["Ga", 0.7507, 0.0038, 0.3639], ["Ga", 0.4994, 0.7473, 0.3621], ["Ga", 0.7499, 0.5035, 0.3612], ["Sb", 0.125, 0.125, 0.3177], ["Sb", 0.375, 0.375, 0.3177], ["Sb", 0.125, 0.625, 0.3177], ["Sb", 0.375, 0.875, 0.3177], ["Sb", 0.625, 0.125, 0.3177], ["Sb", 0.875, 0.375, 0.3177], ["Sb", 0.625, 0.625, 0.3177], ["Sb", 0.875, 0.875, 0.3177], ["Ga", 0.0, 0.0, 0.2724], ["Ga", 0.25, 0.25, 0.2724], ["Ga", 0.0, 0.5, 0.2724], ["Ga", 0.25, 0.75, 0.2724], ["Ga", 0.5, 0.0, 0.2724], ["Ga", 0.75, 0.25, 0.2724], ["Ga", 0.5, 0.5, 0.2724], ["Ga", 0.75, 0.75, 0.2724], ["Sb", 0.125, 0.375, 0.227], ["Sb", 0.375, 0.125, 0.227], ["Sb", 0.125, 0.875, 0.227], ["Sb", 0.375, 0.625, 0.227], ["Sb", 0.625, 0.375, 0.227], ["Sb", 0.875, 0.125, 0.227], ["Sb", 0.625, 0.875, 0.227], ["Sb", 0.875, 0.625, 0.227], ["Ga", 0.0, 0.25, 0.1816], ["Ga", 0.25, 0.0, 0.1816], ["Ga", 0.0, 0.75, 0.1816], ["Ga", 0.25, 0.5, 0.1816], ["Ga", 0.5, 0.25, 0.1816], ["Ga", 0.75, 0.0, 0.1816], ["Ga", 0.5, 0.75, 0.1816], ["Ga", 0.75, 0.5, 0.1816], ["Sb", 0.125, 0.125, 0.1362], ["Sb", 0.375, 0.375, 0.1362], ["Sb", 0.125, 0.625, 0.1362], ["Sb", 0.375, 0.875, 0.1362], ["Sb", 0.625, 0.125, 0.1362], ["Sb", 0.875, 0.375, 0.1362], ["Sb", 0.625, 0.625, 0.1362], ["Sb", 0.875, 0.875, 0.1362], ["Ga", 0.0036, 0.9951, 0.0886], ["Ga", 0.2548, 0.2452, 0.0913], ["Ga", 0.9955, 0.5011, 0.0896], ["Ga", 0.2426, 0.7522, 0.0909], ["Ga", 0.507, 0.9982, 0.0918], ["Ga", 0.7453, 0.2521, 0.0887], ["Ga", 0.5002, 0.5022, 0.0906], ["Ga", 0.7563, 0.7442, 0.0903], ["Sb", 0.1292, 0.3735, 0.047], ["Sb", 0.3879, 0.1265, 0.0477], ["Sb", 0.1219, 0.8665, 0.0409], ["Sb", 0.3758, 0.6335, 0.0483], ["Sb", 0.6093, 0.3767, 0.041], ["Sb", 0.8735, 0.1239, 0.0443], ["Sb", 0.622, 0.8635, 0.0477], ["Sb", 0.8774, 0.6253, 0.0414], ["Ga", 0.0174, 0.2365, 0.0031], ["Ga", 0.3005, 0.9588, 0.0075], ["Ga", 0.037, 0.7057, 0.9914], ["Ga", 0.2397, 0.5197, 0.0054], ["Ga", 0.4659, 0.3534, 0.9804], ["Ga", 0.7211, 0.0128, 0.0069], ["Ga", 0.4423, 0.8102, 0.0068], ["Ga", 0.7234, 0.5257, 0.9976], ["O", 0.4269, 0.0796, 0.6209], ["O", 0.1755, 0.2321, 0.8168], ["O", 0.4274, 0.294, 0.6057], ["Si", 0.4211, 0.977, 0.5921], ["O", 0.3385, 0.891, 0.4751], ["Si", 0.8141, 0.8227, 0.5306], ["O", 0.7623, 0.9025, 0.8861], ["O", 0.2021, 0.6813, 0.4989], ["O", 0.6651, 0.7459, 0.9301], ["Si", 0.6654, 0.6572, 0.7454], ["Si", 0.3676, 0.7564, 0.5861], ["O", 0.7252, 0.6263, 0.7864], ["O", 0.3401, 0.5598, 0.7807], ["Si", 0.175, 0.7343, 0.5418], ["O", 0.845, 0.1014, 0.559], ["Si", 0.0877, 0.5035, 0.8797], ["O", 0.5454, 0.1096, 0.8876], ["O", 0.5149, 0.5984, 0.9111], ["O", 0.0071, 0.0347, 0.5127], ["O", 0.3983, 0.3948, 0.4697], ["O", 0.909, 0.5556, 0.6924], ["O", 0.8254, 0.108, 0.8949], ["O", 0.3743, 0.3458, 0.6797], ["O", 0.784, 0.4784, 0.8777], ["O", 0.5399, 0.0705, 0.749], ["O", 0.7086, 0.3926, 0.8066], ["O", 0.0201, 0.0477, 0.5952], ["O", 0.5395, 0.9419, 0.4997], ["O", 0.6408, 0.6151, 0.6356], ["Si", 0.5609, 0.6064, 0.5987], ["Si", 0.0212, 0.8416, 0.9123], ["O", 0.3198, 0.7815, 0.747], ["O", 0.0036, 0.8097, 0.8657], ["O", 0.9271, 0.7512, 0.7373], ["O", 0.7171, 0.9081, 0.5394], ["Si", 0.8252, 0.827, 0.7489], ["Si", 0.0548, 0.7347, 0.7467], ["O", 0.5673, 0.5828, 0.4846], ["O", 0.0882, 0.4219, 0.8416], ["O", 0.0759, 0.7298, 0.7942], ["Ta", 0.0539, 0.5483, 0.6739], ["O", 0.6055, 0.1011, 0.5433], ["O", 0.9043, 0.043, 0.6651], ["Si", 0.0222, 0.7055, 0.8372], ["O", 0.7191, 0.0832, 0.7], ["O", 0.0526, 0.1983, 0.9544], ["Si", 0.6026, 0.9705, 0.5399], ["O", 0.9487, 0.9504, 0.9207], ["O", 0.3504, 0.1361, 0.7818], ["O", 0.5987, 0.0991, 0.0007], ["O", 0.0345, 0.0768, 0.7931], ["O", 0.3031, 0.2452, 0.5041], ["O", 0.8398, 0.7182, 0.5595], ["O", 0.0467, 0.6454, 0.6324], ["O", 0.4369, 0.2169, 0.9601], ["Ta", 0.4753, 0.9757, 0.8805], ["O", 0.6915, 0.5666, 0.7123], ["O", 0.9702, 0.2751, 0.8014], ["Ta", 0.6915, 0.2407, 0.7994], ["Si", 0.2082, 0.0675, 0.6922], ["O", 0.8671, 0.8548, 0.484], ["Si", 0.4088, 0.4207, 0.5928], ["Si", 0.0063, 0.9968, 0.6394], ["O", 0.8139, 0.4996, 0.9563], ["O", 0.8417, 0.6952, 0.6369], ["O", 0.911, 0.8933, 0.5592], ["Si", 0.7893, 0.7027, 0.8178], ["O", 0.2796, 0.9671, 0.7095], ["O", 0.0056, 0.4173, 0.6451], ["O", 0.725, 0.7261, 0.4997], ["O", 0.5524, 0.1916, 0.8104], ["Si", 0.696, 0.4089, 0.8545], ["O", 0.2621, 0.0153, 0.9604], ["Si", 0.2231, 0.9815, 0.9171], ["Si", 0.6144, 0.1426, 0.7187], ["O", 0.5547, 0.41, 0.9425], ["O", 0.8095, 0.1413, 0.801], ["O", 0.7488, 0.516, 0.5183], ["O", 0.1386, 0.6035, 0.9833], ["O", 0.3575, 0.8711, 0.6109], ["O", 0.5254, 0.4803, 0.5931], ["Si", 0.3962, 0.3345, 0.514], ["O", 0.4716, 0.9988, 0.8223], ["O", 0.4009, 0.7936, 0.5409], ["Ta", 0.3863, 0.6408, 0.7428], ["O", 0.9051, 0.2926, 0.5308], ["O", 0.7901, 0.444, 0.6395], ["O", 0.3208, 0.4219, 0.9687], ["Si", 0.6764, 0.8032, 0.8876], ["O", 0.1886, 0.4862, 0.9095], ["Ta", 0.4138, 0.2118, 0.6525], ["Si", 0.1182, 0.2019, 0.9131], ["O", 0.1565, 0.0832, 0.8985], ["O", 0.6663, 0.2431, 0.7449], ["O", 0.1139, 0.0231, 0.6643], ["Ta", 0.7719, 0.5793, 0.6644], ["Si", 0.7706, 0.2227, 0.9057], ["O", 0.373, 0.5614, 0.6947], ["Si", 0.5621, 0.6748, 0.9469], ["Si", 0.8588, 0.4478, 0.9167], ["Si", 0.8473, 0.058, 0.7079], ["O", 0.0985, 0.6233, 0.8616], ["O", 0.3232, 0.9606, 0.8863], ["O", 0.8638, 0.3889, 0.4636], ["O", 0.6775, 0.2106, 0.9382], ["Si", 0.6606, 0.6149, 0.5153], ["O", 0.848, 0.9482, 0.7341], ["O", 0.8814, 0.2705, 0.6076], ["O", 0.3264, 0.4789, 0.6232], ["O", 0.3606, 0.4194, 0.5482], ["O", 0.2526, 0.6949, 0.5789], ["O", 0.9874, 0.7483, 0.9432], ["O", 0.7104, 0.2743, 0.5604], ["O", 0.2792, 0.155, 0.6688], ["Si", 0.4732, 0.0953, 0.7906], ["O", 0.1873, 0.4658, 0.6816], ["O", 0.9979, 0.5194, 0.4986], ["O", 0.5362, 0.6673, 0.7514], ["O", 0.9917, 0.8667, 0.6323], ["O", 0.717, 0.7725, 0.729], ["O", 0.4618, 0.7516, 0.9588], ["O", 0.0399, 0.2444, 0.8773], ["O", 0.6894, 0.2152, 0.4856], ["O", 0.6145, 0.6475, 0.5579], ["Si", 0.3278, 0.8954, 0.5241], ["O", 0.0985, 0.6332, 0.721], ["Si", 0.279, 0.3991, 0.922], ["O", 0.9049, 0.6485, 0.8286], ["Si", 0.9503, 0.0209, 0.5554], ["O", 0.8555, 0.3149, 0.92], ["Si", 0.2384, 0.8831, 0.744], ["O", 0.6069, 0.61, 0.9853], ["O", 0.5391, 0.1876, 0.6833], ["Si", 0.3142, 0.4615, 0.671], ["O", 0.3853, 0.4199, 0.8952], ["O", 0.2261, 0.9539, 0.785], ["O", 0.9113, 0.4681, 0.577], ["O", 0.1182, 0.8431, 0.7313], ["O", 0.5575, 0.8478, 0.8744], ["O", 0.1482, 0.8737, 0.9181], ["O", 0.0538, 0.7197, 0.5583], ["O", 0.5424, 0.9344, 0.5807], ["O", 0.2259, 0.2797, 0.9172], ["O", 0.7542, 0.991, 0.9554], ["Ta", 0.5491, 0.1221, 0.9483], ["Si", 0.8237, 0.9871, 0.9155], ["O", 0.7145, 0.7128, 0.8562], ["O", 0.2011, 0.8655, 0.5342], ["O", 0.1623, 0.1339, 0.7311], ["O", 0.3599, 0.0037, 0.5492], ["Si", 0.0682, 0.294, 0.8341], ["Si", 0.6288, 0.2212, 0.5272], ["Ta", 0.8849, 0.4457, 0.5221], ["Si", 0.9342, 0.1567, 0.7825], ["Ta", 0.951, 0.7467, 0.6003], ["Si", 0.835, 0.2307, 0.5651], ["O", 0.5738, 0.4407, 0.864], ["O", 0.4918, 0.9795, 0.9392], ["O", 0.4542, 0.6795, 0.6072], ["O", 0.7177, 0.275, 0.8638], ["Si", 0.9009, 0.3978, 0.6182], ["O", 0.9087, 0.1508, 0.7347], ["O", 0.5169, 0.2903, 0.5241], ["O", 0.9798, 0.4872, 0.9063], ["Si", 0.5059, 0.4691, 0.904], ["Ta", 0.1932, 0.106, 0.784], ["O", 0.8086, 0.8214, 0.7966]]}, "definitions": "The barrier for holes is the channel's valence edge less the insulator's, and that for electrons is the insulator's conduction edge less the channel's. By our own rule, the glass's valence edge passes over one filled level for every 20 anions, which in oxides usually puts it 0.2 to 0.7 eV under the highest, and with nitrogen can put it further. Its conduction edge passes over up to as many empty levels that are spread over fewer than ten atoms.", "run_times": ["r²SCAN and HSE06 on the channel's crystal in our DFT code (8 atoms): 64 s on 16 vCPUs (AMD EPYC).", "melt, quench and vibrations of the glass with PET-MAD, 6 runs (124 atoms): 1,035 to 2,204 s each on 4 vCPUs (AMD EPYC, Intel Xeon).", "r²SCAN relaxation of the glass in our DFT code, 6 runs (124 atoms): 179 to 843 s each on 16 vCPUs (AMD EPYC).", "levels of the glass in our DFT code, once with HSE06 and twice with dielectric-dependent PBE0, 6 runs (124 atoms): 319 to 1,192 s each on 16 vCPUs (AMD EPYC, Intel Xeon).", "melt and quench of the insulator on the channel with PET-MAD, 10 runs (255 atoms): 961 to 4,937 s each on 16 vCPUs (AMD EPYC, Intel Xeon).", "r²SCAN relaxation of the stack in our DFT code, 10 runs (255 atoms): 377 to 817 s each on 16 vCPUs (AMD EPYC, Intel Xeon)."]}